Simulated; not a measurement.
{"formula": "Ba2PtAu3Sn4", "space_group": "P-4m2", "property": "Mössbauer parameters", "of": {"nucleus": "197Au"}, "method": {"name": "r²SCAN", "program": "dft", "known_error": "Those of linear gold(I) were 11 to 38% too small, and those of square-planar gold(III) up to 1.9 mm/s off, most of all where the measured one is near zero."}, "notes": ["Spin–orbit coupling is left out, which can move the gradients at and beside Pt, Au and Sn. In our tests it moved some heavy elements' by next to nothing, and Bi's in Bi₂Se₃ by over half.", "The line was fitted to shifts from −1.47 to +2.45 mm/s, so one outside that range may be further off."], "caution": "Some of these results are doubtful; see the notes after them.", "structure": {"cell": {"a": 4.833, "c": 11.075}, "sites": [["Ba", "2g", 0, 0.5, 0.2422], ["Pt", "1a", 0, 0, 0], ["Au", "1b", 0.5, 0.5, 0], ["Au", "2g", 0, 0.5, 0.6335], ["Sn", "1c", 0.5, 0.5, 0.5], ["Sn", "1d", 0, 0, 0.5], ["Sn", "2g", 0, 0.5, 0.8843]], "relaxed_in": "r²SCAN", "starting_structure": "a calculated one from the Alexandria database"}, "values": {"sites": {"Au1": {"isomer_shift_mm_per_s": null, "quadrupole_splitting_mm_per_s": 0.13, "Vzz_1e21_V_per_m2": 1.22, "asymmetry": 0, "Vzz_axis": "along c"}, "Au2": {"isomer_shift_mm_per_s": null, "quadrupole_splitting_mm_per_s": -0.14}}}, "ground_state": {"method": "r²SCAN", "program": "dft", "energy_above_hull_meV_per_atom": 33, "magnetic_order": "none"}, "notes_on_the_results": {"notes": ["The parameters are for atoms at rest. Velocities are for the γ ray of 77.3 keV. The splitting has the sign of eQVzz, for the ground level's tabulated quadrupole moment Q of +547 mb (Stone, IAEA, INDC(NDS)-0833, 2021). A site's number counts its element's sites in the structure's order.", "At Au1 the isomer shift comes out as +3.20 mm/s.", "At Au1, a coarser mesh of k-points changes the quadrupole splitting by 0.03 mm/s.", "At Au2 the isomer shift comes out as +3.36 mm/s.", "At Au2, a coarser mesh of k-points changes the quadrupole splitting by 0.05 mm/s.", "So its gradient, in 10²¹ V/m², isn't given as a value: Vzz = −1.18 along c (towards a neighbouring Sn) and η = 0.91.", "By Löwdin's projections in the DFT code, Au1's d orbitals hold 9.64 electrons, and dxy + dx²−y² − (dxz + dyz)/2 − dz² is −0.01, with z along the axis of Vzz; Au2's d orbitals hold 9.62 electrons, and dxy + dx²−y² − (dxz + dyz)/2 − dz² is −0.01, with z along the axis of Vzz. These counts move charge from anions to cations, so they compare only between sites with like neighbours, and to about 0.03 electron. A positive imbalance makes Vzz more positive, but uneven p orbitals, which aren't counted, often outweigh it.", "The isomer shift is against a source in Pt, from the density at the nucleus by a straight line that is fitted to the measured shifts of 12 sites. It misses those by nearly a fifth of their range, so the shift isn't given as a value."]}, "run_times": {"this_property": ["r²SCAN single point with electric field gradients (10 atoms, 1,440 k-points): 2.8 min on 4 vCPUs (Intel Xeon).", "r²SCAN single point with electric field gradients on a coarser k-mesh as a check (10 atoms, 726 k-points): 49 s on 4 vCPUs (Intel Xeon).", "r²SCAN single point (10 atoms, 384 k-points): 33 s on 4 vCPUs (AMD EPYC).", "Together these used 17 vCPU-minutes."]}}